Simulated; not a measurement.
{"formula": "BaMnO3", "space_group": "P6_3/mmc", "property": "relaxed structure and ground state", "method": {"name": "r²SCAN", "program": "ABINIT 10.8.3", "in_general": "The crystal is relaxed with density functional theory in ABINIT, a plane-wave PAW code, using r²SCAN, a meta-GGA functional, with spin. DFT starts from a learned potential's guess (PET-MAD or PET-OMat) where that lies near the starting structure, and from the starting structure too where the guess goes far. A few collinear magnetic orders are tried wherever a moment survives, and the relaxation keeps the starting symmetry unless such an order lowers it. All this is at 0 K, for perfectly ordered crystals, without zero-point energy, spin–orbit coupling, a Hubbard U or long-range dispersion forces. ABINIT's PAW files are the JTH set, which was made with PBE.", "caveats": ["With this program's PAW files, the formation energies of some oxides, nitrides and fluorides lay 0.04 to 0.07 eV per atom from another program's in tests."]}, "caution": "Some of these results are doubtful; see the notes after them.", "values": {"volume_Å3_per_atom": 13.74, "density_g_per_cm3": 5.81, "formation_energy_eV_per_atom": -2.58, "band_gap_eV": 2.78, "least_direct_gap_eV": 2.81, "magnetic_order": "antiferromagnetic", "net_spin_moment_μB_per_formula_unit": 0.0, "largest_atomic_spin_moment_μB": 2.4}, "structure": {"cell": {"a": 5.739, "c": 4.818}, "sites": [["Ba", "2c", "1/3", "2/3", 0.25], ["Mn", "2a", 0, 0, 0], ["O", "6h", 0.8519, 0.7038, 0.25]], "relaxed_in": "r²SCAN", "starting_structure": "a calculated one from the Materials Project", "before_relaxation": {"space_group": "P6_3mc", "cell": {"a": 5.721, "c": 4.882}, "sites": [["Ba", "2b", "1/3", "2/3", 0], ["Mn", "2a", 0, 0, 0.2344], ["O", "6c", 0.1477, 0.8523, 0.4842]]}}, "measured": ["Measured at an unlisted temperature: a = 5.699 Å and c = 4.815 Å (Cussen and Battle, Chemistry of Materials 12, 831, 2000; COD 4002228). The relaxed volume is 1.5% larger. In the measured cell, the relaxed fractional coordinates put every atom within 0.02 Å of its measured place."], "notes_on_the_results": {"notes": ["Relaxed BaMnO₃: space group P6_3/mmc, 10 atoms in the primitive cell, 13.74 Å³ per atom, 5.81 g/cm³", "The crystal began in space group P6_3mc with 10 atoms in the primitive cell, and ended within 0.03 Å of this higher symmetry.", "Neighbours: Ba has 12 O (6 at 2.88 and 6 at 3.03 Å) [BaO₁₂ anticuboctahedron]. Mn has 6 O at 1.90 Å and 2 Mn at 2.41 Å [MnO₆ octahedron, angles 84 to 96°]. O has 2 Mn at 1.90 Å (79° apart) and 4 Ba (2 at 2.88 and 2 at 3.03 Å). The shortest Ba–Mn distance is 3.53 Å.", "DFT ends in this structure both from the starting structure and from a learned potential's guess.", "Formation energy: −2.580 eV per atom, from bcc Ba (space group Im-3m), antiferromagnetic δ-Mn (space group Im-3m, lower in r²SCAN than its usual form) and O₂ molecules.", "Magnetism: antiferromagnetic, with no net moment. Spins are opposed in all of the Mn–Mn pairs at 2.41 Å. The spins form alternating (001) layers, 2.4 Å apart. The moments within atomic spheres, whose radii are about 0.4 of each atom's shortest bond and so grow with it, are Mn ±2.40 μB.", "This is the lowest state found from seven collinear starts. On the structure relaxed from parallel spins, rougher runs with fewer k-points give the states these energies in meV per Mn, by the share of Mn–Mn pairs that are opposed: all at 2.44 Å and 2/3 at 5.73 Å, −147; this order (all at 2.44 Å and none at 5.73 Å), −145; half at 2.44 Å and 2/3 at 5.73 Å, −75; half at 2.44 Å and none at 5.73 Å, −74; parallel, 0. With each relaxed and with the full k-points, this state lies 155 meV per Mn below parallel spins. The order that is lowest in the list has no final run to set against this one, so the pattern of the opposed spins is in doubt. The list leaves out further states, from −2.5 up.", "Band gap (r²SCAN): 2.78 eV, indirect, from A to Γ. The least direct gap is 2.81 eV, at Γ."], "on_the_method": {"caveats": ["The order that is lowest in the list has no final run to set against this one, so the pattern of the opposed spins is in doubt."]}}, "run_times": {"this_calculation": ["The learned potential PET-OMat, first guess at the structure, which DFT may not use (10 atoms): 10 s on 4 vCPUs (Intel Xeon).", "ABINIT, r²SCAN single point, 10 runs (light settings): from 70 s (10 atoms, 36 k-points) to 17 min (20 atoms, 32 k-points, spin-polarised) on 16 vCPUs, summing to 67 min.", "The learned potential PET-OMat, finite-difference Hessian to precondition DFT's relaxation, 7 runs: from 7 s (10 atoms) to 10 s (20 atoms) on 4 vCPUs (Intel Xeon), summing to 57 s.", "ABINIT, r²SCAN relaxation, 7 runs (spin-polarised): from 2.8 min (10 atoms, 36 k-points, 2 steps) to 44 min (20 atoms, 24 k-points, 3 steps) on 16 vCPUs, summing to 2.0 h.", "ABINIT, r²SCAN single point with band energies (10 atoms, 162 k-points, bands at 113 k-points, spin-polarised): 31 min on 16 vCPUs (AMD EPYC).", "Together these used 57 vCPU-hours."]}}